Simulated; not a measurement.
{"formula": "NiPdSi", "space_group": "P-62m", "property": "optical response and colour of a metal", "method": {"name": "r²SCAN", "program": "dft", "known_error": "In our tests on 21 metals, its reflectance near 633 nm missed the measured one by 4 percentage points in the median, but by 19 to 28 in copper, TiN and AuAl₂, and in an earlier test by 38 in VN."}, "notes": ["The spectrum is that of independent particles, without local fields or spin–orbit coupling. The free electrons' damping isn't calculated, but taken as 0.1 eV. The transitions between bands are smeared by 0.1 eV, and their lifetimes, which would smooth peaks and dips, are left out.", "A reflectance is a flat surface's at normal incidence, and the colour is that of its mirror reflection in daylight. They and ε are means over polarisations. The film is free-standing and has that mean ε, and the sunlight is AM1.5G. The sphere is far smaller than the wavelength, and a value for a range is a mean over photon energy. The dip is the lowest clear local minimum from 390 to 750 nm, and its place is only rough.", "The lowest plasmon is taken as the first energy at which ε₁ rises through zero with an ε₂ under 2, or under 5 if that zero is sharp. The strongest peak of energy loss can lie far higher. Over 8 eV ε₁ often grazes zero, so the plasmon can be many eV wide, and another zero could have counted. Its energy hasn't been tested against measurement.", "The remaining notes are on the crystal's structure and ground state.", "A real form can lie above another if it is made at high pressure or temperature. DFT can also misrank two forms, as r²SCAN puts rutile above anatase, and hcp Co above bcc."], "caution": "The crystal's structure or ground state is in some doubt; see the notes after the results.", "values": {"unscreened_plasma_energy_of_free_electrons_eV": 3.75, "least_unscreened_plasma_energy_over_polarisations_eV": 3.59, "polarisation_of_plasmon_and_onset": "along c", "lowest_plasmon_eV": 18.43, "interband_onset_eV": null, "reflectance_percent": {"450 nm": 51, "550 nm": 47, "633 nm": 55, "650 nm": 57}, "permittivity_at_633_nm": {"ε1": -2.7, "ε2": 17}, "dip_in_reflectance": {"wavelength_nm": 550, "reflectance_percent": 47}, "interband_ε2": {"0.5 eV": 29, "0.75 eV": 29, "1 eV": 24, "1.25 eV": 30, "1.5 eV": 34, "2 eV": 16, "3 eV": 14, "5 eV": 7.4}, "plasmonic_quality_−ε1/ε2_at_633_nm": 0.16, "colour_CIELAB": {"L*": 75, "a*": 4, "b*": -2, "C*": 4}, "sunlight_absorbed_by_an_opaque_piece_percent": 45, "daylight_through_a_10_nm_film_percent": 27, "width_of_hyperbolic_range_eV": 0.0, "absorption_of_a_small_sphere_in_water_um2_per_um3": {"400 to 700 nm": 15, "700 to 1350 nm": 4.2}, "mean_interband_ε2_from_800_to_2500_nm": 29}, "structure": {"cell": {"a": 6.086, "c": 3.489}, "sites": [["Ni", "3f", 0.2529, 0, 0], ["Pd", "3g", 0.5996, 0, 0.5], ["Si", "1b", 0, 0, 0.5], ["Si", "2c", "1/3", "2/3", 0]], "relaxed_in": "r²SCAN", "starting_structure": "a calculated one from the Materials Project"}, "ground_state": {"method": "r²SCAN", "program": "dft", "energy_above_hull_meV_per_atom": 41, "magnetic_order": "none"}, "notes_on_the_results": {"notes": ["The free electrons' plasma energy is 3.75 eV (3.6 across c and 4.0 along c). The plasmon is given for light polarised along c, where the crystal conducts best. That polarisation's ε₁ first rises through zero at 0.86 eV, but with an ε₂ of 17 that is too damped to count as a plasmon. The lowest zero that is sharp, or has little loss, is the plasmon at 18.43 eV.", "Up to 8 eV, the mean ε₂ of the transitions between bands has local peaks of 31 at 0.6 eV and 34 at 1.5 eV. For light polarised along c, the ε₂ of the transitions between bands is already over 1 at 0.3 eV, the lowest energy that is looked at, so no onset is given. A clear window, in which it stays under 1 just above the plasmon, is looked for only where the plasmon lies under 5 eV.", "At 633 nm, depending on the polarisation, it reflects 53% across c and 58% along c, a contrast of 4 points by the unrounded values.", "The absorption of a small sphere of it in water has no strong, clear peak between 0.5 and 5 eV, but rises to 52 μm² per μm³ by 5 eV. The sphere's plasmon needs ε₁ near −3.5 and a small ε₂.", "From 2.36 eV to 2.76 eV, ε₁ is negative for one polarisation and positive for another, and that is the widest of several such stretches. But to count as hyperbolic it has to be larger in size than ε₂ in both, and no such range is 0.05 eV wide. Within that stretch it comes nearest at 2.48 eV, where ε is 4.5 + 18i across c and −1.5 + 15i along c.", "The remaining notes are on the crystal's structure and ground state.", "The crystal lies 41 meV per atom above another structure of this formula, one built by analogy with a form of NiPdGe, in space group P4/nmm."]}, "run_times": {"this_property": ["r²SCAN single point with independent-particle optics (9 atoms, 637 k-points, 67 empty bands): 12 min on 4 vCPUs (AMD EPYC)."]}}